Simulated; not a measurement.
{"conductor": "Al3Sc (L12)", "boundary": "Σ5 (310)[001] symmetric tilt boundary", "disorientation_deg": 36.9, "guest": "P in place of Sc", "series": ["The resistance that guests add to the Σ5 (310)[001] symmetric tilt boundary of Al3Sc (L12)", "The resistance that P adds to conductors' grain boundaries"], "method": "Landauer transmission at zero bias between two semi-infinite perfect crystals, from plane-wave PAW DFT in our DFT code, in r²SCAN, PBEsol and LAK (the meta-GGA of Lebeda, Aschebrock and Kümmel), all on one structure. The junction's potential comes from a slab of 156 atoms, with about 15 Å or more of each crystal, k-points that span 38 Å or more, a Gaussian smearing of 0.1 eV and no search for lower electronic states. Each crystal's potential comes from a bulk run of its own. The plane waves fade out smoothly around 330 eV in r²SCAN, 300 eV in PBEsol and 570 eV in LAK. The conductance per area, G, is averaged over the electrons' energies at 300 K, with the atoms at rest, and is summed over 617 inequivalent k-points in r²SCAN, which the program refined. With G₁ and G₂ the perfect crystals' ballistic conductances, the specific resistance is 1/G − (1/G₁ + 1/G₂)/2, a formula that takes the arriving electrons' directions to be randomised. 1 fΩ m² is 10⁻¹⁵ Ω m². Those sizes and methods are of the cell with 1.89 guests per nm². The clean boundary has the same cutoffs, in its own repeat.", "structure_found_by": "The clean boundary is flat, ordered and at 0 K. 14,203 trials on interatomic potentials, ranked by the learned potential PET-MAD, proposed its forms, at the crystal's own composition. r²SCAN relaxed the best in a periodic bicrystal, whose boundaries are about 15 Å apart, and this is the lowest that ended soundly, or the simplest that ties with it. It was then set between two perfect crystals at r²SCAN's lattice, which were held at the offset of that bicrystal's grains, and r²SCAN relaxed the 21 Å between them again, in a slab with about 7 Å or more of each. At 0.95 guests per nm², a learned potential proposed the guest's sites, r²SCAN relaxed 8 of them, and the lowest sound one was taken. Each denser cell starts from that site in a smaller repeat, with no new search, so it needn't be the lowest form at its coverage, and whether it would form wasn't calculated. Every cell was relaxed as a bicrystal with guests at one of its two boundaries, whose grains could part and slide, and then between perfect crystals as the clean one was. The guests are an ordered array, and not a random one. The dilute guest had no moment over 0.1 μB, so no cell has spin.", "tests": "On 15 ordered grain boundaries in 11 conductors, 25 Å of each crystal in the slab changed the resistance by at most 0.5%. Relaxing a region about 10 Å thicker around each of those boundaries changed its resistance by at most 2%. As a second code, SIESTA with TBtrans repeated 200 of our smaller ordered boundaries in PBEsol, on the same structures and by the same formula. Of those, 95 had a guest, and 183 were drawn at random. It gave no result on 2 more. Our DFT code's whole resistance differed from SIESTA's by a median 1.3%, and by at most 20%. In seven null tests, in which the guest was the host's own atom in a shaken supercell, the resistance came within 1.5% of the clean boundary's, and our margin for a real change is twice that. Without the refined run, what the guests add in the main method moved by a median 0.2% of the clean boundary's resistance, and by at most 3%, in 51 cells of 19 cases. A null test at copper's coherent twin was then 3.6% off, so without that run the margin is 7% at a boundary that reflects under a tenth.", "lab_check": "We found no usable measurement of what a known amount of an impurity adds to a boundary's resistance. On elemental metals' clean boundaries this method missed its lab check, as in earlier studies, since real polycrystals resisted up to several times as much.", "the_dilute_site": {"about": "In r²SCAN, PBEsol and RPBE, on r²SCAN's structures, scaled to each method's lattice, at a fixed length and at 0 K. A negative energy favours the boundary over the guest's lowest such site in the bulk. In 20 tests, twice the area moved such an energy by about 0.04 eV on average (3 to 6% of the mean size), and by 0.2 eV at most. The lab check above isn't of these energies.", "sort": "in place of Sc", "distance_from_the_boundary's_plane_A": 2.43, "segregation_energy_eV": {"r²SCAN": -1.59, "PBEsol": -1.48, "RPBE": -1.36}}, "by_coverage": [{"guests_per_nm2": 0.95, "guests'_spacing_along_their_rows_and_between_those_A": [8.2, 12.9], "doubts": ["Some of these results are doubtful; see the notes after them."], "results": {"r²SCAN": {"specific_resistance_fOhm_m2": 2.06, "conductance_per_fOhm_m2": 0.2641, "perfect_crystal's_ballistic_conductance_per_fOhm_m2": 0.579, "percent_of_channels_reflected": 54.4, "program's_estimate_of_the_k_sum's_error_in_the_conductance_percent": 0.7}, "PBEsol": {"specific_resistance_fOhm_m2": 2.0, "conductance_per_fOhm_m2": 0.2686, "perfect_crystal's_ballistic_conductance_per_fOhm_m2": 0.582, "percent_of_channels_reflected": 53.8, "program's_estimate_of_the_k_sum's_error_in_the_conductance_percent": 0.7}, "LAK": {"specific_resistance_fOhm_m2": 2.1, "conductance_per_fOhm_m2": 0.2611, "perfect_crystal's_ballistic_conductance_per_fOhm_m2": 0.578, "percent_of_channels_reflected": 54.8, "program's_estimate_of_the_k_sum's_error_in_the_conductance_percent": 0.7}}, "clean_boundary's_specific_resistance_fOhm_m2": {"r²SCAN": 1.79, "PBEsol": 1.76, "LAK": 1.81}, "added_resistance_fOhm_m2": {"r²SCAN": 0.27, "PBEsol": 0.24, "LAK": 0.29}, "added_as_percent_of_the_clean": {"r²SCAN": 15, "PBEsol": 14, "LAK": 16}, "agreement": "All 3 methods with a value have it raise the resistance, by 14% to 16%.", "in_r²SCAN": {"guest's_neighbours_within_1.25_times_its_shortest_bonds_A": {"Al": [2.4, 2.4, 2.45, 2.81, 2.81], "Sc": [2.62, 2.83]}, "widening_over_the_clean_boundary_A": 0.03, "grains'_slide_from_the_start_A": 0.01, "largest_change_in_a_distance_under_3.5_A_from_the_start_A": 0.02, "guest's_Bader_charge_e": "left out, as the program doubted its basins"}, "notes_on_the_results": {"doubts": ["In r²SCAN and PBEsol and LAK this cell or the clean one lacks the second, refined self-consistent run, so their difference is less sure."]}}, {"guests_per_nm2": 1.89, "guests'_spacing_along_their_rows_and_between_those_A": [4.1, 12.9], "doubts": ["Some of these results are doubtful; see the notes after them."], "results": {"r²SCAN": {"specific_resistance_fOhm_m2": 2.23, "conductance_per_fOhm_m2": 0.2523, "perfect_crystal's_ballistic_conductance_per_fOhm_m2": 0.578, "percent_of_channels_reflected": 56.4, "program's_estimate_of_the_k_sum's_error_in_the_conductance_percent": 0.7}, "PBEsol": {"specific_resistance_fOhm_m2": 2.17, "conductance_per_fOhm_m2": 0.2568, "perfect_crystal's_ballistic_conductance_per_fOhm_m2": 0.581, "percent_of_channels_reflected": 55.8, "program's_estimate_of_the_k_sum's_error_in_the_conductance_percent": 0.7}, "LAK": {"specific_resistance_fOhm_m2": 2.27, "conductance_per_fOhm_m2": 0.25, "perfect_crystal's_ballistic_conductance_per_fOhm_m2": 0.577, "percent_of_channels_reflected": 56.7, "program's_estimate_of_the_k_sum's_error_in_the_conductance_percent": 0.7}}, "clean_boundary's_specific_resistance_fOhm_m2": {"r²SCAN": 1.79, "PBEsol": 1.76, "LAK": 1.81}, "added_resistance_fOhm_m2": {"r²SCAN": 0.44, "PBEsol": 0.41, "LAK": 0.46}, "added_as_percent_of_the_clean": {"r²SCAN": 25, "PBEsol": 24, "LAK": 25}, "agreement": "All 3 methods with a value have it raise the resistance, by 24% to 25%.", "in_r²SCAN": {"guest's_neighbours_within_1.25_times_its_shortest_bonds_A": {"Al": [2.37, 2.37, 2.49, 2.84, 2.84], "Sc": [2.62]}, "widening_over_the_clean_boundary_A": 0.06, "grains'_slide_from_the_start_A": 0.04, "largest_change_in_a_distance_under_3.5_A_from_the_start_A": 0.33, "guest's_Bader_charge_e": "left out, as the program doubted its basins"}, "notes_on_the_results": {"doubts": ["In r²SCAN and PBEsol and LAK this cell or the clean one lacks the second, refined self-consistent run, so their difference is less sure."]}}], "the_boundary": {"about": "In r²SCAN, for the clean boundary in the periodic bicrystal. A bond joins unlike atoms within 3.61 Å. An atom is disturbed if its neighbours lie, as a root mean square, over a tenth of the shortest bond from their places in either grain.", "lattice_constants_A": [4.087, 4.087, 4.087], "energy_J_m2": 0.948, "excess_volume_A3_per_A2": 0.36, "repeat's_area_A2": 52.8, "the_boundary's_plane_is": "no mirror or glide plane", "disturbed_atoms_per_nm2": 36.0, "net_bonds_missing_per_nm2": 7.6, "shortest_distances_A": {"bicrystal": {"Al–Al": 2.54, "Al–Sc": 2.85, "Sc–Sc": 3.39}, "bulk": {"Al–Al": 2.89, "Al–Sc": 2.89, "Sc–Sc": 4.09}}}, "structure_at_1.89_guests_per_nm2": {"guest's_place_among_the_atoms_between_counted_from_0": 24, "repeat_in_the_plane_A": [[4.0866, 0.0, 0.0], [0.0, 12.923, 0.0]], "lower_crystal": {"fills_the_heights_below_A": 4.192, "vectors_A": [[4.0866, 0.0, 0.0], [0.0, 12.923, 0.0], [0.0, -3.8769, 1.2923]], "atoms_A": [["Sc", 3.065, 8.657, 7.1], ["Al", 5.108, 6.719, 7.746], ["Al", 5.108, 9.304, 9.038], ["Al", 3.065, 7.365, 9.684]]}, "atoms_between_A": [["Al", 3.065, 9.95, 4.518], ["Sc", 3.065, 3.494, 4.526], ["Al", 1.022, 8.015, 5.175], ["Al", 1.022, 1.549, 5.163], ["Al", 3.065, 6.084, 5.817], ["Sc", 3.065, 12.542, 5.81], ["Al", 1.022, 4.14, 6.452], ["Al", 1.022, 10.603, 6.46], ["Al", 3.065, 2.196, 7.107], ["Sc", 3.065, 8.659, 7.137], ["Al", 1.022, 0.278, 7.749], ["Al", 1.022, 6.716, 7.778], ["Sc", 3.065, 4.751, 8.362], ["Al", 3.065, 11.266, 8.388], ["Al", 1.022, 9.29, 9.06], ["Al", 1.022, 2.859, 9.063], ["Sc", 3.065, 0.931, 9.697], ["Al", 3.065, 7.27, 9.731], ["Al", 1.022, 11.946, 10.329], ["Al", 1.022, 5.401, 10.347], ["Sc", 3.065, 10.001, 10.914], ["Al", 3.065, 3.567, 11.059], ["Al", 1.022, 1.615, 11.691], ["Al", 1.022, 8.214, 11.712], ["P", 3.065, 7.121, 12.214], ["Al", 3.065, 12.529, 12.336], ["Al", 1.022, 4.227, 12.722], ["Al", 1.022, 10.731, 12.844], ["Sc", 3.065, 2.235, 13.828], ["Al", 1.022, 0.206, 14.058], ["Al", 1.022, 6.634, 14.121], ["Sc", 3.065, 8.85, 14.187], ["Al", 1.022, 4.209, 15.295], ["Al", 1.022, 10.697, 15.487], ["Al", 3.065, 12.632, 15.834], ["Al", 3.065, 6.237, 15.889], ["Al", 1.022, 8.117, 16.44], ["Sc", 1.022, 1.626, 16.566], ["Al", 3.065, 3.584, 17.05], ["Al", 3.065, 9.945, 17.108], ["Al", 1.022, 11.966, 17.863], ["Sc", 1.022, 5.519, 17.869], ["Al", 3.065, 0.975, 18.465], ["Al", 3.065, 7.451, 18.461], ["Al", 1.022, 2.925, 19.111], ["Sc", 1.022, 9.379, 19.152], ["Al", 3.065, 11.328, 19.767], ["Al", 3.065, 4.862, 19.772], ["Sc", 1.022, 0.341, 20.408], ["Al", 1.022, 6.802, 20.426], ["Al", 3.065, 2.278, 21.063], ["Al", 3.065, 8.743, 21.076], ["Al", 1.022, 10.688, 21.724], ["Sc", 1.022, 4.212, 21.709], ["Al", 3.065, 12.62, 22.366], ["Al", 3.065, 6.149, 22.358], ["Al", 1.022, 1.633, 23.011], ["Sc", 1.022, 8.099, 23.012], ["Al", 3.065, 3.568, 23.656], ["Al", 3.065, 10.035, 23.661], ["Al", 1.022, 5.501, 24.3], ["Sc", 1.022, 11.972, 24.311], ["Al", 3.065, 7.439, 24.949], ["Al", 3.065, 0.985, 24.949]], "upper_crystal": {"fills_the_heights_above_A": 25.281, "vectors_A": [[-4.0866, 0.0, 0.0], [0.0, -12.923, 0.0], [0.0, 3.8769, 1.2923]], "atoms_A": [["Sc", 1.022, 4.211, 21.727], ["Al", -1.021, 6.149, 22.373], ["Al", -1.021, 3.565, 23.665], ["Al", 1.022, 5.503, 24.311]]}}, "run_times": ["r²SCAN relaxation between two leads, in our DFT code (108 atoms): 12 s on one H200.", "r²SCAN relaxation of a bicrystal and its third vector, in our DFT code, 4 runs (88 to 176 atoms): 22 to 214 s each on 32 vCPUs (AMD EPYC, Intel Xeon).", "r²SCAN relaxation between two leads, in our DFT code, 2 runs (108 to 216 atoms): 164 to 330 s each on 32 vCPUs (AMD EPYC 9755).", "r²SCAN transmission in our DFT code (312 atoms): 250 s on one H100.", "PBEsol transmission in our DFT code (312 atoms): 216 s on one H100.", "LAK transmission in our DFT code, 2 runs (156 to 312 atoms): 126 to 444 s each on one H100.", "r²SCAN transmission in our DFT code, 2 runs (156 atoms): 1,113 to 1,881 s each on 32 vCPUs (AMD EPYC 9755, Intel Xeon).", "PBEsol transmission in our DFT code, 2 runs (156 atoms): 1,033 to 1,074 s each on 32 vCPUs (AMD EPYC, AMD EPYC 9755).", "LAK transmission in our DFT code (156 atoms): 3,550 s on 32 vCPUs (AMD EPYC 9755)."]}